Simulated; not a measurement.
{"formula": "TaNbW", "space_group": "C2/m", "property": "optical response and colour of a metal", "method": {"name": "r²SCAN", "program": "dft", "known_error": "In our tests on 21 metals, its reflectance near 633 nm missed the measured one by 4 percentage points in the median, but by 19 to 28 in copper, TiN and AuAl₂, and in an earlier test by 38 in VN."}, "notes": ["The spectrum is that of independent particles, without local fields or spin–orbit coupling. The free electrons' damping isn't calculated, but taken as 0.1 eV. The transitions between bands are smeared by 0.1 eV, and their lifetimes, which would smooth peaks and dips, are left out.", "A reflectance is a flat surface's at normal incidence, and the colour is that of its mirror reflection in daylight. They and ε are means over polarisations. The film is free-standing and has that mean ε, and the sunlight is AM1.5G. The sphere is far smaller than the wavelength, and a value for a range is a mean over photon energy.", "The lowest plasmon is taken as the first energy at which ε₁ rises through zero with an ε₂ under 2, or under 5 if that zero is sharp. The strongest peak of energy loss can lie far higher. Over 8 eV ε₁ often grazes zero, so the plasmon can be many eV wide, and another zero could have counted. Its energy hasn't been tested against measurement."], "caution": "The crystal's structure or ground state is in some doubt; see the notes after the results.", "values": {"unscreened_plasma_energy_of_free_electrons_eV": 6.87, "least_unscreened_plasma_energy_over_polarisations_eV": 5.45, "polarisation_of_plasmon_and_onset": "in the direction in which the crystal conducts best", "lowest_plasmon_eV": 23.14, "interband_onset_eV": null, "reflectance_percent": {"450 nm": 52, "550 nm": 54, "633 nm": 55, "650 nm": 56}, "permittivity_at_633_nm": {"ε1": -0.32, "ε2": 22}, "interband_ε2": {"0.5 eV": 53, "0.75 eV": 36, "1 eV": 37, "1.25 eV": 22, "1.5 eV": 19, "2 eV": 21, "3 eV": 20, "5 eV": 21}, "plasmonic_quality_−ε1/ε2_at_633_nm": 0.01, "colour_CIELAB": {"L*": 78, "a*": 1, "b*": 2, "C*": 2}, "sunlight_absorbed_by_an_opaque_piece_percent": 35, "daylight_through_a_10_nm_film_percent": 21, "width_of_hyperbolic_range_eV": 0.0, "absorption_of_a_small_sphere_in_water_um2_per_um3": {"400 to 700 nm": 12, "700 to 1350 nm": 4.9}, "mean_interband_ε2_from_800_to_2500_nm": 31}, "structure": {"cell": {"a": 10.329, "b": 3.242, "c": 6.487, "beta": 108.03}, "sites": [["Ta", "4i", 0.1599, 0, 0.0805], ["Nb", "4i", 0.1623, 0, 0.5807], ["W", "4i", 0.4979, 0, 0.2502]], "relaxed_in": "r²SCAN", "starting_structure": "a calculated one from the Alexandria database"}, "ground_state": {"method": "r²SCAN", "program": "dft", "energy_above_hull_meV_per_atom": 19, "magnetic_order": "none"}, "notes_on_the_results": {"notes": ["The free electrons' plasma energy is 6.87 eV (7.5 along b, 7.5 along c and 5.5 perpendicular to the bc plane). The plasmon is given for light polarised in the direction in which the crystal conducts best. That polarisation's ε₁ first rises through zero at 2.02 eV, but with an ε₂ of 21 that is too damped to count as a plasmon. The lowest zero that is sharp, or has little loss, is the plasmon at 23.14 eV.", "Up to 8 eV, the mean ε₂ of the transitions between bands has a local peak of 22 at 5.2 eV. For light polarised in the direction in which the crystal conducts best, the ε₂ of the transitions between bands is already over 1 at 0.3 eV, the lowest energy that is looked at, so no onset is given. A clear window, in which it stays under 1 just above the plasmon, is looked for only where the plasmon lies under 5 eV.", "The absorption of a small sphere of it in water has no strong, clear peak between 0.5 and 5 eV, but rises to 24 μm² per μm³ by 5 eV. The sphere's plasmon needs ε₁ near −3.5 and a small ε₂.", "From 1.98 eV to 2.35 eV, ε₁ is negative for one polarisation and positive for another, and that is the widest of several such stretches. But to count as hyperbolic it has to be larger in size than ε₂ in both, and no such range is 0.05 eV wide. Within that stretch it comes nearest at 2.24 eV, where ε is −0.34 + 22i perpendicular to the bc plane and 0.92 + 21i along c.", "The remaining notes are on the crystal's structure and ground state.", "Learned potentials relaxed some other structures of this formula and put them higher, and DFT didn't calculate them, so one may still be lower."]}, "run_times": {"this_property": ["r²SCAN single point with independent-particle optics (6 atoms, 675 k-points, 104 bands, k·p interpolation between the k-points): 2.3 min on 4 vCPUs (Intel Xeon)."]}}